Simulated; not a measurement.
{"formula": "Sr2YPtO6", "space_group": "Fm-3m", "property": "electric field gradients and quadrupole couplings", "method": {"name": "r²SCAN", "program": "our DFT code", "known_error": "In our tests on 74 crystals, none a known magnet or with a U, 83 quadrupole couplings lay typically 10% from the measured ones, but small ones can be far off, and in four salts with nearly degenerate d orbitals Fe's Mössbauer splittings were mostly 1.6 to 3 times too large."}, "notes": ["The gradients are for atoms at rest. Vzz is the tensor's principal value of largest size. A coupling is the size of eQVzz/h, for the isotope's tabulated quadrupole moment Q (Stone, IAEA, INDC(NDS)-0833, 2021).", "Spin–orbit coupling is left out, which can move the gradients at and beside Pt. In our tests it moved some heavy elements' by next to nothing, and Bi's in Bi₂Se₃ by over half.", "The gradients are those of the magnetic state, whose order, uneven filling of the orbitals or slight distortion can give a site a gradient or an asymmetry that the structure's symmetry forbids. Where it makes a site's atoms differ, the largest is given. An NQR line leaves out the hyperfine field of that order, which would split it.", "The remaining notes are on the crystal's structure and ground state.", "Without a U, r²SCAN can turn an insulating oxide or halide with moments into a metal.", "The magnetic orders were compared without spin–orbit coupling, which is strong on Pt, and can change which is lowest.", "r²SCAN can give a metal moments that are too large, or that the real one lacks, and can choose the wrong order."], "caution": "The crystal's structure or ground state is in some doubt; see the notes after the results.", "structure": {"cell": {"a": 8.238}, "sites": [["Sr", "8c", 0.25, 0.25, 0.25], ["Y", "4a", 0, 0, 0], ["Pt", "4b", 0.5, 0.5, 0.5], ["O", "24e", 0.263, 0, 0]], "relaxed_in": "r²SCAN", "starting_structure": "a calculated one from the Alexandria database"}, "values": {"sites": {"Sr": {"Vzz_1e21_V_per_m2": 0.0}, "Y": {"Vzz_1e21_V_per_m2": 0.0}, "Pt": {"Vzz_1e21_V_per_m2": 0.0}, "O": {"Vzz_1e21_V_per_m2": 8.65, "asymmetry": 0.0, "Vzz_axis": "along ⟨100⟩ (along its bonds to Pt and Y)", "isotope": "17O", "quadrupole_coupling_size_MHz": 5.36, "highest_NQR_line_MHz": 1.61}}}, "ground_state": {"method": "r²SCAN", "program": "our DFT code", "energy_above_hull_meV_per_atom": 33, "magnetic_order": "ferromagnetic"}, "repeats": [{"of": "a calculation of field gradients", "report": ["Electric field gradients at O, by VASP in r²SCAN, for the crystal at rest. Vzz is the tensor's principal value of largest size, in 10²¹ V/m², and η its asymmetry. C_Q is the size of eQVzz/h, for ¹⁷O, which has spin 5/2 and Q = −25.6 mb. Every atom is held where it was in our DFT code's calculation of the field gradients.", "O: Vzz = +8.84 along ⟨100⟩ (along its bonds to Pt and Y) and η = 0, so ¹⁷O has C_Q = 5.47 MHz and its highest NQR line at 1.64 MHz.", "Among this site's atoms, Vzz lies along 3 different directions.", "Vzz at other sites: Sr 0 by symmetry, Y 0 by symmetry, Pt 0 by symmetry.", "Spin–orbit coupling is left out, which can move the gradients at and beside Pt.", "In our tests in r²SCAN, gradients of over 10²¹ V/m² differed between the two codes by 2.5% in the median, and by 14% or more at one site in ten.", "The number of sites follows from the structure, which the repeat holds, so it isn't checked."]}], "notes_on_the_results": {"notes": ["Among the atoms of O, Vzz lies along 3 different directions.", "By Löwdin's projections, O's p orbital along the axis of Vzz holds 1.50 electrons, and the two across it 1.73 each on average. These counts move charge from anions to cations, so they compare only between sites with like neighbours, and to about 0.03 electron. In our tests such counts followed large changes of a gradient, but not always those of about 10%.", "The remaining notes are on the crystal's structure and ground state.", "The crystal lies 33 meV per atom above another structure of this formula, one from Alexandria in space group P2_1/c.", "The Pt ions lie on a symmetry axis and, by a rough count from the net moment, may have their d level partly filled. Uniform strains that split it led to no clearly lower state, but no run started from a Jahn–Teller distortion that alternates from ion to ion. So r²SCAN could have missed a gap that needs such a distortion, or an order of the orbitals or charges.", "Spin–orbit coupling takes the ground state's largest spin moment from 0.35 to 0.06 μB."]}, "run_times": {"this_property": ["Our DFT code, r²SCAN single point with electric field gradients, 2 runs (10 atoms, spin-polarised): 9 s (14×14×14 k-mesh) and 15 s (11×11×11 k-mesh) on 16 vCPUs.", "Our DFT code, r²SCAN single point (10 atoms, 9×9×9 k-mesh, spin-polarised): 29 s on 4 vCPUs (Intel Xeon).", "Together these used 8.3 vCPU-minutes."]}}